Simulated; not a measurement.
{"subject": "Diffusion of one Ta adatom on Pt(111) under 3% of biaxial tension", "series": ["Adatoms on Pt(111) under 3% of biaxial tension, in which the adatom changes", "Ta adatoms on Pt(111), under strain, in which the biaxial strain changes"], "substrate": "The cell has Pt₆₄ and one adatom, in 11.42 × 11.42 Å at 60°, and is 22.3 Å high. It was cut from the fcc crystal (a = 3.918 Å in PBEsol), with close-packed rows along x, and its lowest 32 atoms are held. The clean slab was relaxed in each semilocal method, also from one random shake, which found nothing lower by over 0.02 eV. No other reconstruction was tried, whatever the real face does.", "method": {"PBEsol": "Plane-wave PAW in the DFT code, with a cutoff of 420 eV (the middle of a smooth one), 3 × 3 k-points centred on Γ, Gaussian smearing of 0.15 eV extrapolated to zero, and a dipole correction. Sites and saddles were run without spin, unless a test of each found a lower magnetic state. Each site and saddle is converged to 0.03 eV/Å on DFT's own forces, and each saddle's DFT curvature along its path is negative or nearly zero, unless a doubt says otherwise. Forces had an SCF tolerance of 1e-6 eV an atom, which is looser than the default. Each energy had the default, and the program's search for lower electronic states. In a magnetic slab that search keeps the order of the slab's moments.", "r²SCAN+rVV10": "Converged in the same way at its own lattice constant (+0.2%), with a cutoff of 570 eV. Its points began at PBEsol's, and it had no search of its own for other sites or paths.", "RPBE": "Converged in the same way at its own lattice constant (+1.9%), with a cutoff of 420 eV. Its points began at PBEsol's, and it had no search of its own for other sites or paths.", "search": "The learned potential PET-MAD-S v1.6.0 and then PET-OMAD-S v1.0.0, corrected to this case's 19 PBEsol points, proposed the structures. From 6 unlike places it found 2 sites and traced 1 path between sites, and 4 exchanges with one surface atom, of which DFT followed the lowest if it came within about 0.6 eV of the hops. Every energy here is DFT's, but which sites a saddle joins, and the stability of each point in other directions, rest on that corrected potential.", "left_out": "The energies have no zero-point or thermal part, and no spin–orbit coupling. The cell is neutral, and the surface has no defects but those named."}, "known_errors": ["No measurement on a strained, capped, alloyed or partly covered metal was compared. Against 87 measured barriers on flat faces, mostly of metals, r²SCAN+rVV10's median error is 26% (0.08 eV), more often too high than too low, which misses our mark of 20%. Between cases that share an adatom or a substrate and differ by over 0.1 eV, it has the right order in 169 of 186 pairs, with a mean error of 47% of the mean difference. The measurements have errors too, and those of different laboratories sometimes differ severalfold. On the 67 that all three have, the median errors are 25% in r²SCAN+rVV10, 26% in PBEsol and 19% in RPBE.", "Against 26 measured adsorption energies of metal atoms, nearly all on metals, r²SCAN+rVV10's median error is 26% (0.53 eV; always guessing the measured median gives 15%), and it binds too strongly in 21. That misses our mark of 10%.", "A harder search from other starts, begun on another potential, was made for 24 random cases of this sort. It changed none of 31 barriers by over 0.03 eV, and 2 more had a value in only one of the searches. Rearranged structures are only met by chance, and it met one over 0.1 eV below the usual search's lowest in 1 of those cases. In one its lowest site was 1.6 eV (20%) higher.", "In 15 random cases on flat metals, two more layers with a finer k-mesh and more vacuum changed barriers by a mean of 0.01 eV (2% of their mean size) and at most 0.03 eV, and adsorption energies by a mean of 0.04 eV (1% or less of their mean size) and at most 0.14 eV. In 1 case the larger cell gave no barrier. In one more the two cells' lowest sites were unlike structures, 2.8 eV apart.", "In 11 random cases on flat metals, a wider cell changed barriers by a mean of 0.01 eV (3% of their mean size) and at most 0.07 eV, and adsorption energies by a mean of 0.04 eV (1% of their mean size) and at most 0.11 eV. In one more the two cells' lowest sites were unlike structures, 1.1 eV apart."], "meanings": "An adsorption energy is from the clean slab and the free atom, and is negative where the atom binds. A barrier for hopping is the highest saddle on the lowest route that was found from the adatom's lowest site to a copy of it, less that site's energy. A structure counts as rearranged, and not as a site, if an atom of the slab has left its place, or if the adatom lies over 2 Å below where it would touch the slab from above (by covalent radii).", "doubts": ["Some of these results are doubtful; see the notes after them."], "energies_eV": {"barrier for hopping, in the easiest direction": {"PBEsol": 0.435, "r²SCAN+rVV10": 0.439, "RPBE": 0.371}, "adsorption energy": {"PBEsol": -9.29, "r²SCAN+rVV10": -8.766, "RPBE": -7.948}, "energy after an exchange, from the adatom's lowest site": {"PBEsol": -1.666}}, "not_found": ["The barrier for exchange with a surface atom isn't given in PBEsol, r²SCAN+rVV10 and RPBE. Its saddle lies 0.36, 0.21 and 0.07 eV above the lowest site, but it begins at another site, and in PBEsol the lowest way to there that was traced takes about 0.43 eV."], "agreement_between_methods": ["The barrier for hopping spans 0.068 eV among these 3 methods, or 16% of their mean size.", "The adsorption energy spans 1.342 eV among these 3 methods, or 15% of their mean size.", "They agree on the sign of each energy that more than one of them gives."], "rates_per_second": {"about": "At 25, 100, 250 and 400 °C, for crossing one copy of that saddle from the site that its barrier counts from, by transition-state theory with no tunnelling or recrossing. Every method takes PBEsol's prefactors, which treat the adatom alone, on a held slab, as a quantum harmonic oscillator. The prefactors haven't been checked against measurements, and an error of 0.1 eV in a barrier changes a rate 49-fold at 25 °C and 5.6-fold at 400 °C.", "hopping, in the easiest direction": {"prefactor": "3.5e12, 3.5e12, 3.5e12, 3.5e12 (from vibrations of 4.1, 4.1 and 5.2 THz at the site, and 4.7 and 5.3 THz across the saddle)", "PBEsol": "1.5e5, 4.6e6, 2.2e8, 1.9e9", "r²SCAN+rVV10": "1.3e5, 4.1e6, 2.0e8, 1.8e9", "RPBE": "1.9e6, 3.4e7, 9.2e8, 5.8e9", "fastest_over_slowest": "14, 8.3, 4.5, 3.2"}}, "routes_in_PBEsol": {"barrier for hopping, in the easiest direction": "Routes of this height span the whole plane. On the corrected potential one of them has 2 moves, of 1.7 and 1.7 Å, and advances by (2.9, 0.0) Å."}, "sites_and_saddles_in_PBEsol": {"lowest site": {"place": "an fcc hollow (above no atom of the second layer)", "nearest_neighbours_A": "3 Pt at 2.36", "height_over_the_clean_slab's_outermost_atom_A": 1.49, "most_displaced_atom_of_the_slab": "Pt, by 0.30 Å", "adatom's_Bader_charge_e": 1.36, "adatom's_Hirshfeld_moment_muB": 0.0, "change_in_the_work_function_eV": -0.89, "atoms_around_the_adatom_A": "Ta 0.00 0.00 0.00; Pt 0.00 1.92 -1.37; Pt -1.67 -0.96 -1.37; Pt 1.67 -0.96 -1.37; Pt -2.87 1.66 -1.46; Pt 2.87 1.66 -1.46; Pt 0.00 -3.32 -1.46; Pt -1.39 0.80 -3.58; Pt 1.39 0.80 -3.58; Pt 0.00 -1.61 -3.58"}, "saddle of the hop": {"energy_over_the_lowest_site_eV": 0.435, "place": "a bridge", "nearest_neighbours_A": "2 Pt at 2.33, 1 Pt at 2.61, 1 Pt at 2.71", "height_over_the_clean_slab's_outermost_atom_A": 1.53, "most_displaced_atom_of_the_slab": "Pt, by 0.36 Å", "adatom's_Bader_charge_e": 1.36, "adatom's_Hirshfeld_moment_muB": 0.0, "change_in_the_work_function_eV": -0.93, "adatom's_rough_share_of_the_motion_along_the_path": 0.7, "atoms_around_the_adatom_A": "Ta 0.00 0.00 0.00; Pt 0.84 1.57 -1.50; Pt -0.94 -1.51 -1.50; Pt 1.96 -1.13 -1.29; Pt -2.05 1.18 -1.33; Pt -0.74 0.43 -3.61; Pt 0.65 -3.76 -1.52; Pt 3.58 1.31 -1.52; Pt -0.80 3.82 -1.53; Pt -3.71 -1.22 -1.53"}, "saddle of the exchange, whose barrier isn't given": {"energy_over_the_lowest_site_eV": 0.363, "nearest_neighbours_A": "3 Pt at 2.36, 1 Pt at 2.54", "height_over_the_clean_slab's_outermost_atom_A": 0.52, "most_displaced_atom_of_the_slab": "Pt, by 0.72 Å", "adatom's_Bader_charge_e": 1.58, "adatom's_Hirshfeld_moment_muB": 0.0, "change_in_the_work_function_eV": -0.27, "adatom's_rough_share_of_the_motion_along_the_path": 0.42, "atoms_around_the_adatom_A": "Ta 0.00 0.00 0.00; Pt 0.00 -2.34 -0.31; Pt -2.02 1.17 -0.31; Pt 2.02 1.17 -0.31; Pt 0.00 0.00 -2.54; Pt -2.76 -1.59 -0.46; Pt 2.77 -1.59 -0.46; Pt 0.00 3.20 -0.46; Pt 1.41 -2.44 -2.69; Pt -1.41 -2.44 -2.69; Pt -2.82 0.00 -2.69; Pt 2.82 0.00 -2.69; Pt 1.41 2.44 -2.69; Pt -1.41 2.44 -2.69"}, "end of the exchange": {"energy_over_the_lowest_site_eV": -1.666, "nearest_neighbours_A": "1 Pt at 2.43, 1 Pt at 2.66, 3 Pt at 2.69, 1 Pt at 2.70, 1 Pt at 2.81, 1 Pt at 2.82", "height_over_the_clean_slab's_outermost_atom_A": 0.03, "most_displaced_atom_of_the_slab": "Pt, by 2.36 Å, with its neighbours 1 Ta at 2.43, 2 Pt at 2.58 Å", "place": "in the place of the atom that it pushed out", "adatom's_Bader_charge_e": 1.75, "adatom's_Hirshfeld_moment_muB": 0.0, "change_in_the_work_function_eV": -0.36, "atoms_around_the_adatom_A": "Ta 0.00 0.00 0.00; Pt 0.00 -1.67 1.76; Pt 0.00 1.49 -2.20; Pt 1.41 2.29 0.01; Pt -1.41 2.29 0.01; Pt -1.37 -0.95 -2.12; Pt 1.37 -0.95 -2.12; Pt -2.81 -0.11 0.00; Pt 2.81 -0.11 0.00; Pt -1.61 -2.69 0.02; Pt 1.61 -2.69 0.02; Pt -2.85 1.51 -2.21; Pt 2.85 1.51 -2.21; Pt 0.00 -3.41 -2.15"}, "other site 1": {"energy_over_the_lowest_site_eV": 0.028, "place": "an hcp hollow (above an atom of the second layer)", "nearest_neighbours_A": "3 Pt at 2.36", "height_over_the_clean_slab's_outermost_atom_A": 1.38, "most_displaced_atom_of_the_slab": "Pt, by 0.34 Å", "adatom's_Bader_charge_e": 1.4, "adatom's_Hirshfeld_moment_muB": 0.0, "change_in_the_work_function_eV": -0.87, "atoms_around_the_adatom_A": "Ta 0.00 0.00 0.00; Pt 1.71 0.99 -1.30; Pt 0.00 -1.98 -1.29; Pt -1.71 0.99 -1.29; Pt 0.00 0.00 -3.36; Pt 2.85 -1.65 -1.35; Pt 0.00 3.29 -1.35; Pt -2.85 -1.65 -1.35"}}, "clean_surface": {"work_function_eV": {"PBEsol": 5.74, "r²SCAN+rVV10": 5.69, "RPBE": 5.46}, "top_layer's_d_band_centre_from_the_Fermi_level_eV": {"PBEsol": {"Pt": -2.2}}, "largest_Hirshfeld_moment_of_an_atom_muB": {"PBEsol": 0.0, "r²SCAN+rVV10": 0.39, "RPBE": 0.0}}, "free_atom": {"moment_muB": {"PBEsol": 3.0, "r²SCAN+rVV10": 3.0, "RPBE": 3.0}}, "notes_on_the_results": {"doubts": ["For the clean slab, the program warned in RPBE that it couldn't rule out a lower magnetic state.", "The clean slab is magnetic in r²SCAN+rVV10 (up to 0.39 μB on an atom), but not in PBEsol and RPBE. That magnetism may be an error of the functional, which its values then carry."]}, "run_times": ["r²SCAN+rVV10 relaxation of a bulk metal in the DFT code (1 atoms): 10 s on 8 vCPUs (AMD EPYC).", "r²SCAN+rVV10 relaxation of a clean slab (64 atoms): 1,389 s on 16 vCPUs (AMD EPYC).", "PBEsol relaxation of a bulk metal in the DFT code (1 atoms): 7 s on 8 vCPUs (AMD EPYC).", "PBEsol relaxation of a clean slab, 2 runs (64 atoms): 61 to 450 s each on 16 vCPUs (AMD EPYC 9755).", "search for sites and paths on the learned potential PET-MAD-S v1.6.0 (65 atoms): 226 s on 8 vCPUs (AMD EPYC).", "PBEsol single points that steer the search in the DFT code, 6 runs (65 atoms): 11 to 15 s each on one H100.", "search for sites and paths on the learned potential PET-OMAD-S v1.0.0, corrected to the DFT points so far, 3 runs (65 atoms): 105 to 130 s each on 8 vCPUs (AMD EPYC, Intel Xeon).", "PBEsol points that settle a minimum, and its search for lower states, in the DFT code, 3 runs (65 atoms): 27 to 34 s each on one H100.", "PBEsol points that settle a saddle, and its search for lower states, in the DFT code, 2 runs (65 atoms): 28 to 34 s each on one H100.", "PBEsol single point of a clean slab, with the search for lower states, in the DFT code (64 atoms): 286 s on 16 vCPUs (AMD EPYC).", "PBEsol states of a free atom in the DFT code (1 atoms): 16 s on 8 vCPUs (AMD EPYC).", "PBEsol single points for the adatom's vibrations in the DFT code, 2 runs (65 atoms): 20 s each on one H100.", "r²SCAN+rVV10 single point of a clean slab, with the search for lower states, in the DFT code (64 atoms): 1,028 s on 16 vCPUs (AMD EPYC 9755).", "r²SCAN+rVV10 states of a free atom in the DFT code (1 atoms): 64 s on 8 vCPUs (AMD EPYC).", "r²SCAN+rVV10 points that settle a minimum, and its search for lower states, in the DFT code, 2 runs (65 atoms): 51 to 61 s each on one H100.", "r²SCAN+rVV10 points that settle a saddle, and its search for lower states, in the DFT code, 2 runs (65 atoms): 58 to 62 s each on one H100.", "RPBE relaxation of a bulk metal in the DFT code (1 atoms): 8 s on 8 vCPUs (AMD EPYC).", "RPBE relaxation of a clean slab, 2 runs (64 atoms): 93 to 1,305 s each on 16 vCPUs (AMD EPYC 9755, Intel Xeon).", "RPBE single point of a clean slab, with the search for lower states, in the DFT code (64 atoms): 1,497 s on 16 vCPUs (Intel Xeon 6975P-C).", "RPBE states of a free atom in the DFT code (1 atoms): 17 s on 8 vCPUs (AMD EPYC).", "RPBE points that settle a minimum, and its search for lower states, in the DFT code, 2 runs (65 atoms): 28 to 34 s each on one H100.", "RPBE points that settle a saddle, and its search for lower states, in the DFT code, 2 runs (65 atoms): 32 to 36 s each on one H100."]}